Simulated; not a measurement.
{"formula": "TiCu2Zn4", "space_group": "Cmmm", "property": "orbital make-up of the electronic states", "method": {"name": "r²SCAN, with Löwdin's projections of the states", "program": "our DFT code", "known_error": "In our tests on 61 crystals, our DFT code and VASP agreed within 0.05 eV on a centre and 1 point on a share nine times in ten, but another choice of orbitals often changes a share by 10 to 60% of itself, and typically moves a centre by 0.1 eV, or by 0.3 for an early metal's d and 0.7 for a metal's p."}, "notes": ["Our DFT code projects the states on free atoms' orbitals, made orthogonal by Löwdin's method, and our own script averages over energy, so counts and shares are approximate.", "A shell's centre is the mean energy of the middle 80% of its filled states, over all its element's atoms, and its marks are the means around their 10% and 90% points. Its count includes its share of the bonds, so a formally empty shell has one too.", "In our tests against measurement (in arXiv:1505.05245 and arXiv:2007.11150), r²SCAN put the d states of Zn and Cd 1.6 to 3.2 eV too high.", "Energies are from the Fermi level, and states are counted down to −12 eV, or −17 for Ti 3d and Zn 3d. A shell may have gaps between its marks, so its centre is a mean and needn't be a level. Weight in a distant band can pull a mark far out, and the centre too.", "Densities of states are of both spins, and are converged to about 5%, except beside narrow peaks and in dips. Those at the Fermi level are averaged over about 0.1 eV, so beside a steep edge they take in its tail.", "The remaining notes are on the crystal's structure and ground state.", "r²SCAN can give a metal moments that are too large, or that the real one lacks, and can choose the wrong order."], "caution": "Some of these results are doubtful; see the notes after them.", "structure": {"cell": {"a": 4.208, "b": 16.517, "c": 2.745}, "sites": [["Ti", "2a", 0, 0, 0], ["Cu", "4j", 0, 0.4284, 0.5], ["Zn", "4i", 0, 0.2976, 0], ["Zn", "4j", 0, 0.151, 0.5]], "relaxed_in": "r²SCAN", "starting_structure": "a calculated one from the Alexandria database"}, "values": {"filled_shells": {"Ti 3d": {"electrons_per_atom": 3.1, "centre_eV": -1.66, "lower_mark_eV": -4.5, "upper_mark_eV": -0.3}, "Cu 3d": {"electrons_per_atom": 9.7, "centre_eV": -3.39, "lower_mark_eV": -4.3, "upper_mark_eV": -2.4}, "Zn 3d": {"electrons_per_atom": 10.0, "centre_eV": -7.83, "lower_mark_eV": -8.5, "upper_mark_eV": -7.3}}, "states_at_the_fermi_level_per_eV_per_atom": 0.32, "mean_states_per_eV_per_atom_in_ranges_from_the_fermi_level": {"−1.5 to 0 eV": 0.44, "−0.3 to 0 eV": 0.37, "0 to 0.3 eV": 0.3, "0 to 1.5 eV": 0.49}, "shares_at_the_fermi_level_percent": {"Ti 3d": 45, "Cu 3d": 7, "Zn 3d": 1, "the rest": 47}, "states_at_the_fermi_level_per_eV_per_atom_of_its_element": {"Ti 3d": 0.99, "Cu 3d": 0.076, "Zn 3d": 0.006}}, "ground_state": {"method": "r²SCAN", "program": "our DFT code", "energy_above_hull_meV_per_atom": 94, "magnetic_order": "antiferromagnetic"}, "notes_on_the_results": {"notes": ["Within 1.5 eV of the Fermi level the density of states, per eV and atom and averaged over about 0.1 eV, is highest (0.72) at +1.05 eV. Within 1.5 eV of the Fermi level it is lowest (0.30) at +0.10 eV.", "The rest of the states lies in shells that aren't named, such as most elements' outer s, or in no orbital, as between the atoms. At the Fermi level it is so large that the named shells are a poor description. Most metals' empty p shells aren't projected on, so their neighbours' counts and shares take in part of that weight.", "The remaining notes are on the crystal's structure and ground state.", "In its magnetic order, a distortion shifts atoms by up to 0.03 Å, which is averaged out in the structure that is given."]}, "run_times": {"this_property": ["Our DFT code, r²SCAN single point with density of states (28 atoms, 324 k-points, 1,792-point k-mesh for the density of states, spin-polarised): 13 min on 16 vCPUs (AMD EPYC)."]}}